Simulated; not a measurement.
{"formula": "MnGa4", "space_group": "Im-3m", "property": "sound speeds, the Debye temperature, and rough estimates of the thermal conductivity", "method": {"name": "Christoffel's equation for sound, starting from the crystal as relaxed in vdW-DF-cx", "program": "VASP 6.6.1", "run_in": "vdW-DF-cx", "by_quantity": ["Debye temperature, longitudinal speed of sound, transverse speed of sound: vdW-DF-cx, from the elastic constants"], "in_general": "The elastic constants, from strained cells in the ground state's own method, give the speeds and the Debye temperature. Cahill's model gives the conductivity of a glass, and Slack's formula a rough one for the crystal, with no scattering calculated and the anharmonicity guessed from Poisson's ratio. In our test on 51 measured crystals, with r²SCAN's elastic constants, Slack's was typically off by a factor of 2.6, either way. The ground state's own program gives the stresses. Our own scripts fit the elastic constants to them, and apply the published formulas."}, "values": {"longitudinal_sound_speed_of_a_polycrystal_in_km/s": 5.37, "shear_sound_speed_of_a_polycrystal_in_km/s": 3.25, "Debye_mean_of_the_sound_speeds_in_km/s": 3.59, "highest_sound_speed_in_any_direction_in_km/s": 5.46, "lowest_sound_speed_in_any_direction_in_km/s": 3.1, "acoustic_impedance_of_a_polycrystal_in_MRayl": 35.1, "Debye_temperature_from_the_elastic_constants_in_K": 416, "least_lattice_thermal_conductivity_at_300_K_by_Cahill's_model_in_W/(m_K)": 0.89, "lattice_thermal_conductivity_at_300_K_by_Slack's_formula_in_W/(m_K)": null}, "structure": {"cell": {"a": 5.539}, "sites": [["Mn", "2a", 0, 0, 0], ["Ga", "8c", 0.25, 0.25, 0.25]], "relaxed_in": "vdW-DF-cx", "starting_structure": "a calculated one from the Materials Project"}, "notes_on_the_results": {"notes": ["Sound, from the elastic constants by VASP's vdW-DF-cx: in a polycrystal 5.37 km/s lengthwise and 3.25 in shear, from a bulk modulus of 96.4 GPa, a shear modulus of 68.9 GPa and a density of 6.52 g/cm³. Its acoustic impedance is 35.1 MRayl.", "The three waves' speeds in km/s are 5.25, 3.36 and 3.36 along a. Over all directions they range from 3.10 to 5.46.", "Debye temperature: 416 K, from a mean speed of 3.59 km/s, which is over the single crystal's directions and weights the slowest waves most.", "Cahill's model gives 0.89 W/(m K) at 300 K for the conductivity that its lattice would have as a glass, which is roughly the least that it could have.", "In vdW-DF-cx it is a metal, whose electrons carry and scatter heat, so Slack's estimate is left out."]}, "run_times": {"this_calculation": ["The learned potential PET-OMat, finite-difference Hessian to precondition DFT's relaxation, 3 runs (10 atoms): 1 s each on 4 vCPUs (Intel Xeon), summing to 3 s.", "VASP, vdW-DF-cx relaxation in a fixed cell for the elastic constants, 3 runs (10 atoms, 11×11×11 k-mesh, spin-polarised, 1 step): 4.1 to 16 min each on 16 vCPUs (Intel Xeon), summing to 35 min.", "Together these used 9.3 vCPU-hours."]}}